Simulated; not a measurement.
{"formula": "Sr2SnTe2S2", "space_group": "P2_1/m", "property": "electronic permittivity and Born charges", "method": {"name": "HSE06 perturbation theory, with the ions held, on the structure from r²SCAN+rVV10", "program": "dft", "known_error": "In our tests of HSE06 on 19 crystals without moments, the electronic permittivity was typically 2% from the measured one, and at worst 35% too low."}, "notes": ["The values leave out spin–orbit coupling.", "The remaining notes are on the crystal's structure and ground state.", "Without spin–orbit coupling, a narrow gap in r²SCAN+rVV10 of a compound of Sb, Te, Hg or Tl can be too wide as well as too narrow."], "caution": "Some of these results are doubtful; see the notes after them.", "values": {"electronic_permittivity": null, "refractive_index": null, "principal_refractive_indices": null, "birefringence": null, "reflectance_below_the_gap": null, "electronic_polarisability_Å3_per_formula_unit": null, "electronic_permittivity_tensor": null, "born_charges_e": null}, "structure": {"cell": {"a": 7.359, "b": 6.994, "c": 8.563, "beta": 106.45}, "sites": [["Sr", "2e", 0.2117, 0.25, 0.0574], ["Sr", "2e", 0.1758, 0.25, 0.5411], ["Sn", "2e", 0.7519, 0.25, 0.1825], ["Te", "2e", 0.5975, 0.25, 0.4313], ["Te", "2e", 0.5726, 0.25, 0.8619], ["S", "4f", 0.012, 0.4976, 0.7614]], "relaxed_in": "r²SCAN+rVV10", "starting_structure": "a guess, made by putting other elements into a known structure and scaling its cell"}, "ground_state": {"method": "r²SCAN+rVV10", "program": "dft", "energy_above_hull_meV_per_atom": 85, "magnetic_order": "none"}, "notes_on_the_results": {"notes": ["Those differ slightly, which adds to the error of any difference between the runs, and can by itself fail a check.", "The numbers that follow are only as calculated, and are too unsure to count as results. The response to a field didn't converge with the k-points of our usual mesh, and no finer one was run.", "Electronic permittivity ε∞, with the ions held: 5.82 along b, and from 5.66 to 7.69 in the plane of a and c, with a mean of 6.39. Well below the gap and above the vibrations, the mean gives a refractive index of 2.528, and the birefringence is 0.394.", "Born charges in e, as means over directions: Sr1 +2.51 (principal values +2.07, +2.64 and +2.83), Sr2 +2.83 (principal values +2.50, +2.64 and +3.36), Sn +2.67 (principal values +2.30, +2.53 and +3.17), Te1 −1.84 (principal values −2.56, −1.48 and −1.47), Te2 −1.90 (principal values −2.93, −1.53 and −1.25), S −2.14.", "Where the gap without exact exchange is narrow or closed, as it is here, HSE06's electronic permittivity can be far off.", "The structure's stability wasn't tested in HSE06. In r²SCAN+rVV10 a vibration at Γ is imaginary, at 20i cm⁻¹.", "The remaining notes are on the crystal's structure and ground state.", "The crystal's relaxation moved far from the starting structure."]}, "run_times": {"this_property": ["HSE06 single point (14 atoms, 24 k-points): 18 s on 16 vCPUs (AMD EPYC).", "HSE06 DFPT permittivity and Born charges with their ground state (14 atoms, 24 k-points): 45 min on 32 vCPUs (Intel Xeon).", "r²SCAN DFPT permittivity and Born charges with their ground state (14 atoms, 24 k-points): 2.0 min on 16 vCPUs (Intel Xeon).", "r²SCAN DFPT permittivity and Born charges with their ground state (14 atoms, 60 k-points, 252-point k-mesh for the density and further k-points of its own for the field's response): 3.2 min on 16 vCPUs (AMD EPYC).", "Together these used 25 vCPU-hours."]}}